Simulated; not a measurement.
{"formula": "SrAl4Se7", "space_group": "Pmn2_1", "property": "band gap", "method": {"name": "HSE06, without phonons or spin–orbit coupling, but for the values that name the coupling", "program": "dft", "known_error": "In our tests on 150 semiconductors to which it gave 1 to 4 eV, HSE06 missed the measured gap by 0.3 eV on average, and was up to about 1 eV too narrow in ionic ones."}, "notes": ["In our tests on 16 gaps under 4 eV, HSE06 with the coupling was 0.2 eV narrower than measured on average, and it can be 1 eV narrower in an ionic crystal.", "Coordinates of k are in the reciprocal axes of the conventional cell."], "values": {"band_gap_eV": 3.52, "gap_type": "indirect, but nearly direct", "valence_top_at": "zone-boundary point k = (0.5, 0, 0)", "conduction_bottom_at": "Γ", "least_direct_gap_eV": 3.54, "least_direct_gap_at": "Γ", "band_gap_with_spin_orbit_eV": 3.46}, "structure": {"cell": {"a": 15.519, "b": 6.508, "c": 6.223}, "sites": [["Sr", "2a", 0, 0.1107, 0], ["Al", "4b", 0.1204, 0.6606, 0.3004], ["Al", "4b", 0.249, 0.1765, 0.3142], ["Se", "2a", 0, 0.847, 0.432], ["Se", "4b", 0.1141, 0.3128, 0.4097], ["Se", "4b", 0.1154, 0.6981, 0.9207], ["Se", "4b", 0.2457, 0.182, 0.9219]], "relaxed_in": "r²SCAN+rVV10", "starting_structure": "a calculated one from the Alexandria database"}, "ground_state": {"method": "r²SCAN+rVV10", "program": "dft", "energy_above_hull_meV_per_atom": 49, "band_gap_eV": 3.06, "magnetic_order": "none"}, "notes_on_the_results": {"notes": ["At their nearest, the two edges' k-points lie 0.20 Å⁻¹ apart.", "The gap with spin–orbit coupling is HSE06's, less the 0.06 eV that the coupling takes from the gap in r²SCAN on this structure."]}, "run_times": {"this_property": ["HSE06 single point with band energies (24 atoms, 8 k-points, bands at 6 k-points): 53 s on 16 vCPUs (AMD EPYC).", "r²SCAN single point (24 atoms, 18 k-points): 17 s on 4 vCPUs (AMD EPYC).", "r²SCAN single point (24 atoms, 60 k-points): 20 s on 16 vCPUs (AMD EPYC).", "r²SCAN single point with band energies, 2 runs (24 atoms, 18 k-points): 18 s (bands at 19 k-points) and 23 s (bands at 36 k-points) on 16 vCPUs (AMD EPYC).", "r²SCAN+SOC single point with band energies (24 atoms, 18 k-points, with a search for the band edges over many further k-points): 3.8 min on 16 vCPUs (AMD EPYC).", "Together these used 92 vCPU-minutes.", "Of these, the runs added for a study of the band edges with spin–orbit coupling (methods run: r²SCAN, r²SCAN+SOC) used 77 vCPU-minutes.", "A calculation may also rest on runs that weren't added for it."]}}